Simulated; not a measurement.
{"formula": "TiNb3O6", "space_group": "R-3", "property": "point defect", "of": {"defect": "O vacancy", "site": ["O", "18f", 0.0273, 0.2068, 0.6731]}, "method": {"name": "r²SCAN supercell at one k-point, searched from several starting structures in PBEsol, corrected for its size, and set against HSE06's band edges", "program": "VASP 6.6.1, with our DFT code for the band edges and the permittivity, and pydefect 0.10.1 for the correction", "known_error": "Seven anion vacancies' levels were 0.6 eV from measured ones on average; formation energies were 0.5 eV off for Schottky and Frenkel pairs, nearly all in halides, and a like calculation of neutral oxygen vacancies was 0.8 eV off."}, "notes": ["Charges from +2 to −2 were calculated, in a supercell of 80 atoms whose images lie 10.3 Å apart. There, at one mean-value k-point, away from Γ, VASP relaxed eleven defect structures with PBEsol, and then, with r²SCAN, the best at each charge that the defect held. A relaxation stops, often at its first step in the second functional, once it is predicted to gain under 4 meV more in the first or 8 meV in the second, and that gain is counted. One that runs out of steps may have up to 50 meV left. The size correction (after Kumagai and Oba) uses a static permittivity of 17 to 25 by axis. Of two sites it is on the one that is lowest at a charge of 0, by 0.48 eV in PBEsol. Its other charges were started only there, and on another site its levels may differ.", "O₂ is taken as no richer than at 1000 K and 1 bar, and all else is at 0 K."], "caution": "Some of these results are doubtful; see the notes after them.", "structure": {"cell": {"a": 7.924, "c": 14.418}, "sites": [["Ti", "6c", 0, 0, 0.2264], ["Nb", "18f", 0.0215, 0.2172, 0.4222], ["O", "18f", 0.0273, 0.2068, 0.6731], ["O", "18f", 0.0759, 0.237, 0.1664]], "relaxed_in": "r²SCAN", "starting_structure": "a calculated one from the Materials Project"}, "values": {"host_band_gap_eV": 1.36, "stable_charges": [1, 0], "transition_levels": [{"charges": "+1/0", "above_valence_band_eV": 0.31, "below_conduction_band_eV": 1.05}], "formation_energy_with_fermi_level_at_valence_band_top_eV": {"+1": 1.04, "0": 1.35, "-2": 4.22}, "formation_energy_with_fermi_level_in_mid_gap_eV": 1.35, "growth_for_these_energies": {"favours_the_defect": "most", "chemical_potentials_from_elements_at_0_K_eV": {"O": -4.44}, "in_equilibrium_with": ["elemental Nb", "solid Ti₂O₃ from the Materials Project"]}, "opposite_growth": {"chemical_potentials_from_elements_at_0_K_eV": {"O": -3.62}, "in_equilibrium_with": ["solid NbO₂ from the Materials Project", "solid Ti₁₅NbO₃₂ from the Materials Project"], "adds_to_formation_energy_eV": 0.82}, "unpaired_electrons": {"+1": 1, "0": 0}, "capture_of_a_carrier": {"charge_before": 1, "captures": "electron", "zero_phonon_line_eV": 1.05, "relaxation_energy_eV": 0.3, "mean_phonon_energy_meV": 47, "huang_rhys_factor": 6.2, "classical_barrier_to_nonradiative_capture_eV": 0.48, "emission_peak_if_radiative_eV": 0.76, "emission_width_at_300_K_eV": 0.33}}, "ground_state": {"method": "r²SCAN", "program": "our DFT code", "energy_above_hull_meV_per_atom": 0, "magnetic_order": "none"}, "notes_on_the_results": {"notes": ["Aligned by the mean electrostatic potential, HSE06's valence-band top lies 0.27 eV below r²SCAN's, and its conduction-band bottom 0.38 eV above r²SCAN's, whose gap is 0.71 eV with the supercell's settings. Unless it is said below, a deep level stays put while those edges move, so its depth changes by that edge's shift.", "No negative state was found to be stable in the gap (though the crossing (0/−2) lies only 0.07 eV inside the conduction band).", "At a charge of 0, its 3 nearest Nb (at first 2.07 to 2.21 Å away) move about 0.05 Å inwards, and its nearest Ti (at first 2.12 Å away) moves about 0.05 Å outwards. At a charge of +1, with one unpaired electron and 63% of the atoms' spin on four Nb and one Ti, its 3 nearest Nb (at first 2.07 to 2.21 Å away) move by under 0.05 Å on average, and its nearest Ti (at first 2.12 Å away) moves about 0.1 Å outwards.", "At a charge of +1 the defect can capture an electron from the conduction-band bottom, which frees 1.05 eV. The atoms then move, by 1.5 amu^½ Å in mass-weighted distance, and give 0.30 eV to phonons, so the emission peaks at 0.76 eV. Of that relaxation, 0.09 eV is the correction for the cell's size, mostly for the ions' polarisation beyond it. The motion and its forces are only those within the cell. By the forces that set off that motion, the phonons' mean energy is 47 meV, and so the Huang–Rhys factor is 6.2. That makes the band 0.28 eV wide at half its height in the cold, and 0.33 eV at 300 K. The two states' parabolas cross 0.48 eV up, which is the classical barrier to capture without light. Any error in HSE06's gap passes into these energies. Stiff modes rule the phonons' mean energy, so the Huang–Rhys factor is a lower bound. In our tests in GaN, this method's emission peaks were 0.15 to 0.9 eV too low.", "These further numbers aren't settled. A state at a charge of −1 isn't counted, since a carrier is too loosely held for this method to be trusted on its energy. If it is counted, then by r²SCAN's own states, at +1, 0, −1 and −2, (0/−1) lies 0.00 eV below the conduction-band bottom. A carrier in a wide orbital is counted from its band edge there, and moves with it from r²SCAN to HSE06. The energy of so spread an electron depends on the cell. At its one k-point, the perfect crystal's lowest empty level lies 0.05 eV above the conduction-band bottom.", "At a charge of −2, where it isn't stable, the last carriers may be the band's own, which only so small a cell holds near the defect.", "The remaining notes are on the crystal's structure and ground state.", "At its size, the gap in r²SCAN is typically 20 to 40% too narrow, by our tests, and can be under half the real one."]}, "run_times": {"this_property": ["Our DFT code, r²SCAN single point (20 atoms, 50 k-points): 8 s on 4 vCPUs (AMD EPYC).", "Our DFT code, HSE06 single point (20 atoms, 4×4×4 k-mesh): 51 s on 16 vCPUs (AMD EPYC).", "Our DFT code, r²SCAN single point with band energies (20 atoms, 80 k-points, bands at 4 k-points): 9 s on 4 vCPUs (AMD EPYC).", "Our DFT code, r²SCAN DFPT Γ-point phonons, permittivity and Born charges with their ground state (20 atoms, 80 k-points, 80-point k-mesh for the density and further k-points of its own for the field's response): 44 s on 16 vCPUs (AMD EPYC).", "pydefect, finite-size charge corrections, 12 runs: 2 to 3 s each on 4 vCPUs, summing to 27 s.", "Its runs, timed or not, include those on the perfect crystal, and any on an element, but not those behind its hull of competing phases."]}}